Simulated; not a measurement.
{"formula": "Rb3SrMg2F9", "space_group": "P-3m1", "property": "Bader charges", "method": {"name": "r²SCAN, with Bader's analysis of the density", "program": "our DFT code", "known_error": "In our tests on over 100 crystals, our DFT code's and VASP's mean charges of an element differed by 0.01 e in the median, and by about 0.3 e at most, in perchlorates, where our DFT code's match a calculation with all the electrons."}, "notes": ["A Bader charge is not an oxidation state: in a salt it's usually smaller, and in an alloy it also counts how the atoms share the space.", "Our own script averages the atoms' charges, and gives any maximum of the density on a bond between two like atoms of a non-metal or metalloid to those atoms.", "The remaining notes are on the crystal's structure and ground state.", "The gap of a halide in r²SCAN is typically 25 to 35% too narrow, by our tests."], "values": {"mean_charges_e": {"Rb": 0.9, "Sr": 1.69, "Mg": 1.79, "F": -0.89}, "mean_basin_volumes_Å3": {"Rb": 23.6, "Sr": 15.8, "Mg": 4.6, "F": 15.1}}, "structure": {"cell": {"a": 5.988, "c": 7.463}, "sites": [["Rb", "1a", 0, 0, 0], ["Rb", "2d", "1/3", "2/3", 0.3224], ["Sr", "1b", 0, 0, 0.5], ["Mg", "2d", "1/3", "2/3", 0.8506], ["F", "3e", 0.5, 0, 0], ["F", "6i", 0.1799, 0.8201, 0.6928]], "relaxed_in": "r²SCAN", "starting_structure": "a calculated one from the Alexandria database"}, "ground_state": {"method": "r²SCAN", "program": "our DFT code", "energy_above_hull_meV_per_atom": 28, "magnetic_order": "none"}, "run_times": {"this_property": ["Our DFT code, r²SCAN single point with Bader charges (15 atoms, 240 k-points): 15 s on 4 vCPUs (AMD EPYC)."]}}